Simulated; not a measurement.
{"formula": "MgPd5In2", "space_group": "I4/mmm", "property": "plasma frequency and Fermi velocity", "method": {"name": "r²SCAN", "program": "The DFT code and BoltzTraP2 26.3.1", "known_error": "In our tests on 28 metals, its plasma frequencies missed the measured ones by 13% in the median and were mostly too high, most of all in the magnets Fe and FeSn, at 1.7 and 2.6 times the measured."}, "notes": ["BoltzTraP2 interpolated the bands from 153 irreducible k-points. The sums over the Fermi surface are at 300 K, without spin–orbit coupling. The plasma frequency is Drude's, unscreened. All electrons are taken to have one mean free path λ, which isn't calculated. Correlations that make electrons heavier are left out."], "structure": {"cell": {"a": 4.681, "c": 11.946}, "sites": [["Mg", "2a", 0, 0, 0], ["Pd", "2b", 0, 0, 0.5], ["Pd", "8g", 0, 0.5, 0.1247], ["In", "4e", 0, 0, 0.2573]], "relaxed_in": "r²SCAN", "starting_structure": "a calculated one from the Alexandria database"}, "values": {"plasma_frequency_eV": 6.11, "rms_fermi_velocity_1e5_m_per_s": 8.39, "resistivity_times_mean_free_path_1e-16_ohm_m2": 11.5, "lowest_plasma_frequency_eV": 5.04, "highest_plasma_frequency_eV": 6.58, "resistivity_times_mean_free_path_along_best_axis_1e-16_ohm_m2": 9.77, "resistivity_times_mean_free_path_along_worst_axis_1e-16_ohm_m2": 18.0}, "ground_state": {"method": "r²SCAN", "program": "dft", "energy_above_hull_meV_per_atom": 63, "magnetic_order": "none"}, "notes_on_the_results": {"notes": ["The plasma frequency is 6.58 eV in the ab plane and 5.04 along c, with a root mean square of 6.11. On their own k-mesh, these sums have 0.33 states per eV and atom at the Fermi level.", "The resistivity times λ is 9.77 × 10⁻¹⁶ Ω m² in the ab plane and 18.0 along c, with a harmonic mean of 11.5."]}, "run_times": {"this_property": ["r²SCAN single point with band energies, 2 runs (8 atoms, 400 k-points): 19 s (bands at 65 k-points) and 27 s (bands at 153 k-points) on 4 vCPUs (Intel Xeon).", "r²SCAN single point with band energies (8 atoms, 400 k-points, bands at 320 k-points): 19 s on 16 vCPUs (Intel Xeon).", "BoltzTraP2, band interpolation and Boltzmann transport, 2 runs (8 atoms, 6 bands): 10 s (65 irreducible k-points) and 12 s (153 irreducible k-points) on 4 vCPUs (Intel Xeon).", "Together these used 9.6 vCPU-minutes."]}}